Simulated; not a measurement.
{"material": "amorphous SiO₂/largely crystalline HfO₂ with an oxide layer of 75% Pa and 25% B", "family": "dipole layers between amorphous silica and largely crystalline hafnia", "design": {"dopant": "B", "codopant": "Pa", "share": 75}, "added_cations_1e14_per_cm2": {"B": 1.81, "Pa": 5.44}, "method": "Learned potentials made this structure. NEP89 quenched the two films, and PET-MAD relaxed them, and then, with every mass set to 25 u, melted the middle of the stack at 5000 K, held it at 3200 K for 4.5 ps, cooled it to 1400 K in 9 ps and then to 100 K, and relaxed it. r²SCAN at 500 eV (PAW, Γ point, dipole correction) then relaxed it for up to 12 steps, towards 0.12 eV/Å. Atoms tagged 0 stayed where the potentials put them, and those tagged 2 moved as one body. The undoped stacks' and crystalline oxides' values were calculated beforehand in the DFT code, with the same PAW files. A threshold shift is the vacuum step of a blank, which is the same stack with a layer of HfO₂, less this stack's.", "check_against_measurements": "This method missed its check: for six elements, differences between mean shifts were 0.32 V off, where 0.25 was allowed and predicting no change gives 0.44. That supports a large change's direction, and not its size. The other quantities are unchecked. No measured shift was compared for B. No measured shift was compared for Pa.", "limits": "There is no silicon channel, gate metal or fixed charge, and the layer was put at the interface by hand. The potentials have no explicit long-range electrostatics. PET-MAD's energies favour large dipoles more than r²SCAN's do, so it probably exaggerates differences between layers. The slab's free faces can set its gap. The melt's height is fixed by an assumed volume for each oxide, which the added thickness mostly repeats.", "note": "This is one small glass. Its step scatters from glass to glass by 0.6 to 1.2 V, depending on the layer, so only the mean of many is a prediction. A state's shares are as the DFT code divides it among the atoms, and another division would give other shares.", "zero_of_the_shifts": "The blank only adds HfO₂ to HfO₂, which should shift nothing, yet its vacuum step lies 0.26 ± 0.05 V from that of the stack with no layer, for an unknown cause. So the zero of these shifts is unsure by about that much, and those from the blank were mostly more negative than the measured ones. This layer's mean shift is negative from the blank and positive from the stack with no layer, so the calculation doesn't show which way it moves a threshold.", "threshold_shift_of_all_cells_V": {"mean": -0.244, "standard_error": 0.064, "cells": 126, "mean_from_the_stack_with_no_layer": 0.022}, "r2SCAN": {"vacuum_step_hafnia_less_silica_eV": -2.328, "slab_gap_eV": 2.731, "highest_filled_state_shares": {"Si": 0.0, "O": 0.71, "Hf": 0.01, "Pa": 0.27, "B": 0.0}, "lowest_empty_state_shares": {"Si": 0.0, "O": 0.12, "Hf": 0.02, "Pa": 0.86, "B": 0.0}, "threshold_shift_V": 0.023, "largest_force_left_eV_per_angstrom": 0.263, "dopants": {"B": {"effective_coordination_number": 2.94, "oxygen_bond_angstrom": 1.372, "share_of_its_oxygens_on_Si": 0.0, "share_of_its_oxygens_on_Hf": 1.0}, "Pa": {"effective_coordination_number": 5.37, "oxygen_bond_angstrom": 2.17, "share_of_its_oxygens_on_Si": 0.35, "share_of_its_oxygens_on_Hf": 0.61}}, "Si_O_Si_bridges": 42, "oxygens_on_one_Si": 12, "O_O_bonds": 0}, "structure_from_the_learned_potentials": {"cell_angstrom": [10.5, 10.5, 30.0], "elements": "Si O Si Si Si O O Si O O Si O O O O O Si O Si O O O O Si O Si Si O O O O Si O O O Si Si Si O O O Si Si Si Si O Si O O O O O O Si O O Si O O O O O O O O O Si O O Si O O Hf Hf O O O O Hf O Hf O O O O O O O Hf O O O O Hf Hf O O O Hf Hf O O Hf Hf O O O Hf O O O O O O O Hf Hf O Hf O O O O O O O O Hf O Hf O Hf Hf O O Hf O Hf O Hf O Hf Hf O O O O O Pa O O B O Pa Pa Pa O O Pa O Pa B O O O O O O O O", "tags": "00010100000110000111010101100011010000111011011010101100001101001110101121222121112211121121222212212221221122112221221111221112121121122122111111111111111111111111111111", "positions_angstrom": [[4.517, 4.554, 6.475], [3.075, 4.313, 7.169], [4.161, 9.939, 6.492], [7.358, 0.504, 12.83], [8.043, 7.101, 6.558], [2.061, 10.259, 12.071], [4.951, 3.144, 5.819], [3.866, 0.668, 8.973], [1.1, 3.578, 8.835], [8.564, 9.489, 8.924], [5.426, 1.963, 6.836], [10.154, 10.246, 11.162], [10.448, 6.569, 14.84], [9.339, 2.092, 8.564], [1.422, 2.11, 6.728], [8.844, 5.83, 5.962], [1.598, 0.598, 7.309], [6.526, 1.662, 12.048], [1.557, 6.36, 14.628], [6.508, 10.234, 14.012], [9.036, 8.365, 6.62], [4.399, 9.274, 12.808], [6.899, 2.22, 7.401], [0.732, 10.325, 15.547], [2.257, 0.732, 8.787], [5.068, 5.536, 11.264], [8.862, 9.423, 10.553], [7.51, 6.721, 8.056], [4.508, 1.939, 8.19], [8.569, 0.456, 6.667], [9.547, 5.788, 12.263], [10.196, 7.064, 11.565], [5.689, 4.797, 7.582], [3.47, 5.58, 11.015], [2.621, 10.382, 6.273], [6.006, 6.187, 8.354], [9.541, 4.578, 6.677], [8.461, 1.982, 7.182], [3.048, 8.149, 10.97], [5.837, 5.996, 9.92], [9.072, 7.82, 10.693], [9.264, 9.726, 7.456], [3.45, 9.62, 11.558], [2.45, 6.725, 11.507], [1.624, 3.633, 7.282], [0.248, 8.201, 12.591], [0.582, 9.784, 12.449], [5.227, 0.574, 6.021], [7.735, 9.935, 11.644], [0.638, 4.596, 6.418], [4.118, 0.211, 10.518], [5.017, 7.252, 7.634], [1.007, 6.538, 10.763], [6.433, 3.184, 12.616], [9.304, 4.631, 8.311], [4.519, 5.859, 5.484], [5.155, 7.275, 6.007], [0.322, 10.137, 7.501], [5.873, 4.798, 19.39], [1.925, 7.906, 18.725], [6.736, 7.377, 5.623], [3.171, 5.454, 17.771], [4.384, 8.617, 5.586], [4.37, 9.854, 8.132], [8.874, 4.706, 16.207], [9.792, 3.574, 10.772], [9.406, 4.19, 12.223], [8.979, 3.137, 6.16], [2.216, 7.499, 15.593], [10.008, 3.449, 9.196], [4.776, 8.8, 15.959], [10.264, 3.523, 13.424], [3.679, 2.888, 22.996], [10.2, 3.736, 19.242], [8.922, 1.477, 22.51], [3.681, 1.516, 24.47], [1.932, 4.006, 22.693], [0.153, 0.208, 20.444], [0.18, 2.891, 22.991], [3.683, 2.74, 20.889], [8.622, 0.968, 20.347], [4.476, 1.556, 15.533], [5.427, 1.477, 22.509], [3.677, 6.775, 24.441], [5.569, 7.551, 18.591], [0.189, 7.946, 20.81], [7.55, 7.394, 14.297], [1.934, 9.262, 22.682], [5.453, 6.553, 20.287], [8.556, 4.956, 19.171], [7.179, 4.336, 24.514], [0.252, 2.715, 20.899], [3.676, 4.333, 24.516], [0.182, 8.146, 22.962], [5.427, 5.484, 24.079], [8.928, 4.003, 22.699], [5.217, 3.973, 17.047], [3.685, 9.572, 24.5], [8.932, 0.221, 24.087], [1.933, 6.702, 20.336], [5.427, 4.004, 22.704], [0.181, 4.336, 24.508], [7.182, 8.142, 22.966], [4.049, 3.989, 18.882], [0.178, 6.776, 24.433], [5.425, 6.731, 22.487], [0.429, 3.544, 17.311], [9.104, 6.666, 20.211], [5.436, 9.26, 22.684], [1.932, 6.735, 22.483], [4.243, 9.611, 18.701], [1.954, 4.907, 15.196], [7.176, 1.518, 24.471], [0.184, 9.573, 24.5], [0.181, 1.517, 24.461], [6.623, 9.361, 18.296], [3.683, 8.143, 22.963], [7.176, 6.776, 24.442], [7.183, 4.406, 17.555], [0.4, 5.463, 20.184], [4.541, 1.977, 18.684], [0.002, 1.208, 16.047], [8.923, 6.732, 22.484], [7.186, 9.572, 24.505], [6.664, 10.455, 20.115], [3.598, 5.555, 20.351], [7.095, 2.422, 20.88], [1.931, 5.484, 24.072], [5.954, 0.336, 17.171], [7.177, 2.889, 22.997], [7.659, 8.767, 16.722], [3.685, 0.672, 17.179], [8.929, 5.483, 24.074], [2.65, 2.61, 16.856], [3.809, 8.189, 20.691], [5.434, 0.221, 24.088], [1.935, 1.479, 22.508], [6.424, 1.286, 15.424], [8.932, 9.261, 22.682], [1.935, 0.222, 24.086], [3.333, 3.362, 13.461], [1.9, 1.458, 20.369], [5.363, 1.447, 20.456], [3.605, 0.081, 20.744], [9.529, 7.443, 18.426], [2.239, 6.575, 13.13], [7.012, 6.182, 16.884], [7.866, 3.911, 12.545], [3.794, 7.278, 16.951], [1.908, 3.195, 19.022], [6.055, 3.104, 14.206], [1.662, 3.076, 17.62], [10.48, 9.146, 16.429], [5.57, 7.966, 14.021], [3.945, 3.892, 15.107], [0.248, 9.338, 18.649], [5.503, 6.573, 12.418], [8.687, 9.947, 18.896], [8.784, 7.174, 16.037], [0.344, 10.31, 13.961], [9.521, 2.908, 15.323], [3.853, 9.444, 20.008], [4.642, 6.224, 15.192], [7.638, 2.542, 16.471], [1.909, 0.476, 18.585], [8.981, 2.216, 18.923], [5.445, 4.021, 11.667], [7.269, 7.469, 20.722], [2.281, 10.324, 16.001], [8.263, 1.356, 13.954]]}, "structure_after_r2SCAN": {"cell_angstrom": [10.5, 10.5, 30.0], "elements": "Si O Si Si Si O O Si O O Si O O O O O Si O Si O O O O Si O Si Si O O O O Si O O O Si Si Si O O O Si Si Si Si O Si O O O O O O Si O O Si O O O O O O O O O Si O O Si O O Hf Hf O O O O Hf O Hf O O O O O O O Hf O O O O Hf Hf O O O Hf Hf O O Hf Hf O O O Hf O O O O O O O Hf Hf O Hf O O O O O O O O Hf O Hf O Hf Hf O O Hf O Hf O Hf O Hf Hf O O O O O Pa O O B O Pa Pa Pa O O Pa O Pa B O O O O O O O O", "tags": "00010100000110000111010101100011010000111011011010101100001101001110101121222121112211121121222212212221221122112221221111221112121121122122111111111111111111111111111111", "positions_angstrom": [[4.517, 4.554, 6.475], [3.075, 4.313, 7.169], [4.161, 9.939, 6.492], [7.369, 0.553, 12.672], [8.043, 7.101, 6.558], [2.119, 10.257, 12.08], [4.951, 3.144, 5.819], [3.866, 0.668, 8.973], [1.1, 3.578, 8.835], [8.564, 9.489, 8.924], [5.426, 1.963, 6.836], [10.238, 10.219, 10.979], [10.42, 6.501, 14.597], [9.339, 2.092, 8.564], [1.422, 2.11, 6.728], [8.844, 5.83, 5.962], [1.598, 0.598, 7.309], [6.645, 1.733, 11.824], [1.525, 6.464, 14.366], [6.442, 10.288, 13.788], [9.036, 8.365, 6.62], [4.44, 9.166, 12.702], [6.899, 2.22, 7.401], [0.514, 10.353, 15.286], [2.257, 0.732, 8.787], [5.051, 5.576, 11.188], [8.9, 9.412, 10.493], [7.51, 6.721, 8.056], [4.508, 1.939, 8.19], [8.569, 0.456, 6.667], [9.628, 5.777, 12.113], [10.238, 7.065, 11.416], [5.689, 4.797, 7.582], [3.483, 5.592, 10.774], [2.621, 10.382, 6.273], [6.006, 6.187, 8.354], [9.541, 4.578, 6.677], [8.461, 1.982, 7.182], [3.027, 8.173, 10.83], [5.899, 6.114, 9.934], [9.049, 7.812, 10.654], [9.264, 9.726, 7.456], [3.471, 9.595, 11.494], [2.441, 6.713, 11.268], [1.624, 3.633, 7.282], [0.334, 8.194, 12.439], [0.61, 9.787, 12.29], [5.227, 0.574, 6.021], [7.807, 9.957, 11.575], [0.638, 4.596, 6.418], [4.148, 0.222, 10.514], [5.017, 7.252, 7.634], [1.0, 6.578, 10.515], [6.466, 3.229, 12.439], [9.304, 4.631, 8.311], [4.519, 5.859, 5.484], [5.155, 7.275, 6.007], [0.322, 10.137, 7.501], [5.733, 4.799, 19.079], [1.764, 8.01, 18.279], [6.736, 7.377, 5.623], [2.79, 5.681, 17.973], [4.384, 8.617, 5.586], [4.37, 9.854, 8.132], [8.761, 4.745, 16.009], [9.76, 3.491, 10.769], [9.441, 4.199, 12.177], [8.979, 3.137, 6.16], [2.095, 7.779, 15.145], [10.008, 3.449, 9.196], [4.563, 8.942, 15.8], [10.286, 3.558, 13.4], [3.529, 2.875, 22.562], [10.049, 3.746, 18.846], [8.772, 1.464, 22.077], [3.531, 1.503, 24.036], [1.782, 3.993, 22.26], [-0.041, 0.219, 20.041], [0.03, 2.878, 22.558], [3.522, 2.726, 20.472], [8.428, 0.959, 19.919], [4.35, 1.565, 15.216], [5.278, 1.464, 22.076], [3.527, 6.763, 24.007], [5.347, 7.507, 18.184], [0.054, 7.951, 20.333], [7.652, 7.377, 13.968], [1.784, 9.25, 22.248], [5.295, 6.564, 19.923], [8.382, 4.942, 18.848], [7.03, 4.323, 24.081], [0.111, 2.726, 20.476], [3.526, 4.321, 24.082], [0.032, 8.133, 22.528], [5.278, 5.471, 23.646], [8.778, 3.99, 22.266], [4.902, 4.153, 16.792], [3.535, 9.559, 24.066], [8.782, 0.208, 23.654], [1.884, 6.607, 19.798], [5.277, 3.991, 22.27], [0.032, 4.323, 24.075], [7.032, 8.13, 22.532], [3.841, 4.04, 18.673], [0.029, 6.763, 24.0], [5.275, 6.718, 22.054], [0.311, 3.6, 16.91], [8.97, 6.654, 19.819], [5.287, 9.248, 22.251], [1.782, 6.723, 22.05], [4.055, 9.59, 18.312], [2.152, 5.239, 15.233], [7.027, 1.505, 24.038], [0.034, 9.56, 24.066], [0.031, 1.504, 24.027], [6.457, 9.282, 17.856], [3.534, 8.13, 22.53], [7.027, 6.763, 24.009], [6.947, 4.491, 17.275], [0.253, 5.458, 19.772], [4.337, 2.009, 18.297], [-0.228, 1.185, 15.882], [8.774, 6.719, 22.051], [7.036, 9.56, 24.072], [6.498, 10.402, 19.705], [3.534, 5.482, 20.274], [6.927, 2.389, 20.432], [1.781, 5.471, 23.639], [5.853, 0.405, 16.933], [7.027, 2.877, 22.563], [7.407, 8.769, 16.21], [3.525, 0.651, 16.82], [8.779, 5.471, 23.641], [2.477, 2.61, 16.418], [3.624, 8.154, 20.257], [5.284, 0.209, 23.655], [1.785, 1.466, 22.075], [6.279, 1.3, 15.198], [8.782, 9.248, 22.249], [1.785, 0.209, 23.652], [3.122, 3.494, 13.188], [1.752, 1.468, 19.962], [5.208, 1.381, 20.014], [3.448, 0.05, 20.367], [9.325, 7.438, 18.012], [2.176, 6.445, 12.864], [6.912, 6.232, 16.538], [7.897, 3.972, 12.595], [3.467, 7.383, 16.668], [1.757, 3.168, 18.61], [5.924, 3.106, 13.965], [1.531, 3.086, 17.213], [10.279, 9.116, 16.099], [5.642, 8.005, 13.98], [3.837, 3.884, 14.811], [0.076, 9.362, 18.335], [5.346, 6.514, 12.461], [8.51, 9.92, 18.481], [8.741, 7.15, 15.748], [0.138, 10.384, 13.71], [9.324, 2.926, 15.171], [3.676, 9.425, 19.616], [4.58, 6.455, 15.101], [7.381, 2.669, 16.224], [1.758, 0.461, 18.235], [8.854, 2.21, 18.511], [5.5, 4.05, 11.472], [7.118, 7.472, 20.293], [2.068, 10.39, 15.678], [8.202, 1.404, 13.838]]}, "run_times": ["melt and quench of 2 cells with the learned potential PET-MAD, 64 runs (170 atoms): 2,174 to 5,826 s each on 4 vCPUs (AMD EPYC, Intel Xeon).", "r²SCAN relaxation, 128 runs (170 atoms): 224 to 2,794 s each on 16 vCPUs (AMD EPYC, Intel Xeon).", "HSE06 single point, 4 runs (170 atoms): 547 to 1,471 s each on 16 vCPUs (AMD EPYC, Intel Xeon)."]}